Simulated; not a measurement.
{"formula": "LaYZn2As2O2", "space_group": "P4mm", "property": "infrared spectrum", "method": {"name": "r²SCAN, from the harmonic vibrations at Γ and the Born charges", "program": "dft", "known_error": "In our tests of r²SCAN on 200 measured infrared and Raman lines of 41 crystals, half of the frequencies were within 1.6% and nine in ten within 7%, soft ones worst, but no intensity was compared with a measurement."}, "notes": ["By symmetry, the optical modes are 2B1, seen in Raman spectra alone; and 5A1 + 7E, seen in both Raman and infrared spectra.", "Only a few kinds of bond are examined in naming a mode's motion, so it may also stretch others.", "The lines are at their harmonic, transverse frequencies. Stability away from Γ wasn't calculated. Intensities are areas, averaged over directions and for a mole of the formula as it's written. A relative one has the largest as 100, and is null where symmetry forbids the line. Brackets give the direction of the field that is absorbed. Only the main shares of the kinetic energy are given.", "The remaining notes are on the crystal's structure and ground state.", "The gap in r²SCAN is typically 20 to 30% too narrow, by our tests."], "values": {"infrared_active_lines": 12, "strongest_line_cm-1": 325, "its_intensity_km_per_mol": 2951, "total_intensity_km_per_mol": 6482, "highest_polar_longitudinal_frequency_cm-1": 544, "lines": [{"frequency_cm-1": 55, "symmetry": "E (⊥ c)", "relative_intensity": 3, "raman_active": true, "kinetic_energy": "Zn 32%, La 24%, Y 22%"}, {"frequency_cm-1": 93, "symmetry": "A1 (∥ c)", "relative_intensity": 5, "raman_active": true, "kinetic_energy": "As 31%, La 30%, Y 20%"}, {"frequency_cm-1": 95, "symmetry": "E (⊥ c)", "relative_intensity": 0, "raman_active": true, "kinetic_energy": "As 60%, Zn 35%"}, {"frequency_cm-1": 124, "symmetry": "B1", "relative_intensity": null, "raman_active": true, "kinetic_energy": "Zn 100%"}, {"frequency_cm-1": 136, "symmetry": "E (⊥ c)", "relative_intensity": 2, "raman_active": true, "kinetic_energy": "Y 49%, La 41%"}, {"frequency_cm-1": 151, "symmetry": "E (⊥ c)", "relative_intensity": 33, "raman_active": true, "kinetic_energy": "As 53%, Zn 41%"}, {"frequency_cm-1": 185, "symmetry": "E (⊥ c)", "relative_intensity": 0, "raman_active": true, "kinetic_energy": "Zn 63%, As 37%"}, {"frequency_cm-1": 191, "symmetry": "A1 (∥ c)", "relative_intensity": 0, "raman_active": true, "kinetic_energy": "As 88%"}, {"frequency_cm-1": 213, "symmetry": "A1 (∥ c)", "relative_intensity": 0, "raman_active": true, "kinetic_energy": "Y 49%, La 36%"}, {"frequency_cm-1": 222, "symmetry": "A1 (∥ c)", "relative_intensity": 10, "raman_active": true, "kinetic_energy": "Zn 56%, As 37%"}, {"frequency_cm-1": 323, "symmetry": "B1", "relative_intensity": null, "raman_active": true, "kinetic_energy": "O 100%", "motion": "stretches La–O and Y–O"}, {"frequency_cm-1": 325, "symmetry": "E (⊥ c)", "relative_intensity": 100, "raman_active": true, "kinetic_energy": "O 89%", "motion": "stretches Y–O and La–O"}, {"frequency_cm-1": 439, "symmetry": "A1 (∥ c)", "relative_intensity": 66, "raman_active": true, "kinetic_energy": "O 88%", "motion": "stretches La–O and Y–O"}, {"frequency_cm-1": 465, "symmetry": "E (⊥ c)", "relative_intensity": 0, "raman_active": true, "kinetic_energy": "O 100%", "motion": "stretches Y–O and La–O"}]}, "structure": {"cell": {"a": 4.014, "c": 9.005}, "sites": [["La", "1a", 0, 0, 0], ["Y", "1b", 0.5, 0.5, 0.2555], ["Zn", "2c", 0.5, 0, 0.6294], ["As", "1a", 0, 0, 0.456], ["As", "1b", 0.5, 0.5, 0.8042], ["O", "2c", 0.5, 0, 0.1415]], "relaxed_in": "r²SCAN", "starting_structure": "a calculated one from the Open Quantum Materials Database"}, "ground_state": {"method": "r²SCAN", "program": "dft", "energy_above_hull_meV_per_atom": 10, "magnetic_order": "none"}, "notes_on_the_results": {"notes": ["The Born charges, as means over directions and each element's atoms, are 4.75 for La, 4.78 for Y, 1.60 for Zn, −2.97 for As and −3.40 for O. A line's dipole needn't follow from the mean Born charges, since their principal values run from 0.81 to 2.08 for Zn and from −3.47 to −1.83 for As."]}, "run_times": {"this_property": ["r²SCAN DFPT Γ-point phonons, permittivity and Born charges with their ground state (8 atoms, 144 k-points, 486-point k-mesh for the density and further k-points of its own for the field's response): 90 s on 16 vCPUs (Intel Xeon)."]}}